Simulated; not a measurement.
{"formula": "HgZrTeO6", "space_group": "P-31c", "property": "band gap", "method": {"name": "HSE06, without phonons or spin–orbit coupling, but for the values that name the coupling", "program": "dft", "known_error": "In our tests on 150 semiconductors to which it gave 1 to 4 eV, HSE06 missed the measured gap by 0.3 eV on average, and was up to about 1 eV too narrow in ionic ones."}, "notes": ["The change that spin–orbit coupling makes to the gap is from HSE06 made self-consistent with it."], "values": {"band_gap_eV": 2.89, "gap_type": "indirect", "valence_top_at": "M", "conduction_bottom_at": "Γ", "least_direct_gap_eV": 3.11, "least_direct_gap_at": "Γ", "band_gap_with_spin_orbit_eV": 2.85, "least_direct_gap_with_spin_orbit_eV": 3.04}, "structure": {"cell": {"a": 5.421, "c": 9.58}, "sites": [["Hg", "2b", 0, 0, 0], ["Zr", "2c", "1/3", "2/3", 0.25], ["Te", "2d", "2/3", "1/3", 0.25], ["O", "12i", 0.0241, 0.3825, 0.639]], "relaxed_in": "r²SCAN", "starting_structure": "a calculated one from the Alexandria database"}, "ground_state": {"method": "r²SCAN", "program": "dft", "energy_above_hull_meV_per_atom": 67, "band_gap_eV": 1.86, "band_gap_with_spin_orbit_eV": 1.82, "magnetic_order": "none"}, "run_times": {"this_property": ["HSE06 single point with band energies, 2 runs (18 atoms): 23 s (18 k-points, bands at 1 k-point) and 25 s (48 k-points, bands at 2 k-points) on 16 vCPUs (Intel Xeon).", "HSE06+SOC single point with band energies (18 atoms, 18 k-points, bands at 1 k-point): 2.3 min on 16 vCPUs (Intel Xeon).", "Together these used 49 vCPU-minutes."]}}